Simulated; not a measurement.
{"material": "amorphous In₅₄Sn₄₆ oxide", "nominal_atomic_percent": {"In": 19.78, "O": 63.37, "Sn": 16.85}, "how_its_cells_were_made": "The learned potential PET-MAD-S 1.6 cooled 6 melts of about 101 atoms (starting temperature 3500 to 4000 K) at 77 to 250 K/ps, with its pressure corrected to DFT's, to 45% of their starting temperature, and then to 300 K in a few ps. VASP, in r²SCAN+rVV10 without spin, then relaxed each glass's atoms and volume at 0 K. Springs kept the hot anions from pairing. So fast a quench leaves more disorder than a real glass has, and the composition may really crystallise or unmix.", "cell": "Number 1 of 6. One cell's values scatter about the glass's.", "atoms_in_the_cell": {"In": 20, "O": 64, "Sn": 17}, "structure": {"method": "A learned potential's quench, last relaxed in r²SCAN+rVV10 by our DFT code.", "cubic_cell_side_angstrom": 10.925, "positions_angstrom": {"In": [[4.54, 1.15, 8.32], [6.18, 3.39, 3.63], [4.99, 6.09, 1.06], [5.3, 9.66, 6.06], [8.57, 5.74, 4.3], [3.09, 4.78, 9.61], [2.57, 8.86, 2.9], [8.0, 8.06, 2.22], [8.29, 7.71, 7.49], [2.72, 1.12, 5.18], [10.88, 7.66, 5.2], [0.36, 2.5, 0.19], [9.53, 4.86, 7.66], [5.74, 2.24, 0.56], [1.79, 4.62, 4.62], [5.58, 0.09, 3.05], [9.93, 10.76, 7.75], [10.64, 9.53, 0.35], [1.19, 2.29, 7.86], [8.52, 1.21, 2.16]], "O": [[8.8, 6.0, 2.23], [9.09, 7.96, 4.05], [6.89, 0.45, 1.13], [5.73, 3.27, 5.7], [10.42, 1.62, 8.99], [9.27, 6.32, 6.16], [1.61, 3.31, 9.6], [6.13, 0.66, 7.09], [7.13, 5.71, 7.71], [0.85, 7.54, 3.15], [10.05, 2.37, 2.89], [10.62, 4.82, 4.12], [6.91, 5.4, 0.27], [3.56, 7.1, 2.32], [7.32, 3.24, 1.89], [4.83, 2.06, 2.41], [1.0, 0.29, 7.14], [7.04, 1.41, 4.02], [2.59, 0.36, 9.57], [5.19, 8.96, 10.82], [4.83, 4.24, 8.25], [8.22, 0.17, 9.23], [0.25, 9.28, 9.18], [10.72, 7.45, 0.38], [9.66, 10.64, 3.36], [8.66, 4.37, 9.59], [8.23, 3.62, 4.9], [6.88, 8.54, 8.93], [6.46, 5.91, 4.89], [1.99, 4.85, 2.55], [1.75, 9.52, 1.0], [6.17, 7.18, 2.41], [4.8, 7.12, 7.26], [2.83, 8.48, 9.57], [1.93, 6.07, 10.9], [10.06, 6.69, 8.59], [3.97, 8.19, 4.9], [9.08, 2.45, 0.32], [10.6, 0.53, 1.05], [4.81, 4.79, 2.85], [3.12, 1.98, 7.09], [8.86, 0.65, 6.0], [1.73, 8.63, 6.69], [0.71, 1.75, 4.8], [4.14, 3.85, 0.39], [6.53, 2.76, 9.67], [10.66, 4.53, 0.84], [7.07, 9.62, 3.46], [8.22, 2.95, 7.48], [4.19, 9.8, 7.84], [9.77, 9.08, 6.45], [4.49, 0.13, 4.83], [4.04, 10.19, 2.0], [1.8, 1.99, 1.69], [4.83, 6.23, 9.91], [1.33, 6.26, 5.68], [5.13, 0.53, 10.23], [3.83, 5.51, 5.42], [0.01, 3.61, 6.67], [3.01, 3.0, 4.22], [7.17, 8.89, 6.11], [8.46, 9.16, 0.52], [1.79, 10.52, 3.88], [2.19, 6.18, 8.24]], "Sn": [[8.53, 9.82, 4.85], [8.65, 4.48, 0.88], [0.86, 7.16, 9.52], [4.85, 6.67, 3.85], [5.52, 5.1, 6.52], [0.73, 6.13, 1.66], [7.24, 1.92, 6.04], [0.5, 0.78, 2.94], [3.24, 3.33, 2.22], [2.92, 7.07, 6.5], [6.95, 10.05, 10.42], [4.85, 8.07, 9.03], [3.45, 10.16, 0.12], [6.5, 4.79, 9.37], [2.04, 9.88, 8.21], [10.13, 3.02, 4.81], [8.5, 2.21, 9.33]]}}, "density": {"method": "The volume that VASP's r²SCAN+rVV10 gave after the learned potential's quench.", "known_error": "It was 4% from the measured density (root mean square) in 45 oxide glasses and dense films.", "g_per_cm3": 6.8}, "thermal_conductivity": {"method": "Calculated by the harmonic theory of Allen and Feldman, in r²SCAN+rVV10 without spin, by our plane-wave PAW DFT code. That relaxed the cell's atoms again at its volume, to 0.003 eV/Å, and found its force constants by perturbation theory, at 500 eV and Γ. They were interpolated to 4×4×4 wavevectors, with the long-ranged forces of the Born charges. A mode's diffusivity sums its couplings to the others by the heat flux, and we gave that sum's delta function a Gaussian's standard deviation of 1 meV, which is four spacings of the lower half of the modes. The modes have Bose–Einstein statistics, and the structure is frozen at every temperature. Anharmonicity, the long free paths of sound waves, any electrons' heat and a film's interfaces are left out.", "known_error": "It usually reads low, and it failed its check on films. For about 55 bulk oxide glasses at room temperature, it gave a median 0.8 of the measured value, and 0.65 to 1.1 for eight in ten. About a quarter of those were measured as diffusivities, which we multiplied by our own heat capacities. For 19 oxide and nitride films the median was 0.8 too, but that range was 0.5 to 1.6, and it predicted the changes between one laboratory's films no better than assuming none. In–Zn and In–Ga–Zn oxides read 0.45 to 0.75, and no oxide of Hf or Zr could be checked. Other temperatures are nearly unchecked, and the cold values can be much lower still, as Si₃N₄'s was at 100 K.", "at_300_k_w_per_m_k": 0.81, "along_x_y_and_z_at_300_k_w_per_m_k": [0.81, 0.764, 0.856], "by_temperature_w_per_m_k": {"100 K": 0.439, "150 K": 0.584, "200 K": 0.687, "250 K": 0.759, "300 K": 0.81, "400 K": 0.871, "500 K": 0.904, "600 K": 0.924}}, "dielectric_response": {"method": "Perturbation theory in r²SCAN+rVV10 by our DFT code, on a shifted 2×2×2 mesh, with the ions' part from the harmonic modes at Γ. One soft mode can dominate that part in a cell.", "known_error": "These weren't themselves checked against measurements. In 356 oxide cells both constants were a median 2% above those of a method in VASP, whose static constant erred by about 25% against measured oxides. That one was 1.6 to 1.8 times too high for five of nine films with much La or Zr, and only 0.4 to 0.6 of the four highest measured constants, those of Nb₂O₅, SrTa₂O₆, LaLuO₃ and a bismuth borate.", "electronic_dielectric_constant": 4.47, "static_dielectric_constant": 17.7, "mean_born_charges_e": {"In": 3.38, "O": -2.12, "Sn": 4.01}}, "notes_on_the_results": {"remarks": ["1 of the 6 melts showed Bragg peaks at first, and ended amorphous only when cooled again, faster."]}, "run_times": ["r²SCAN+rVV10 relaxation, perturbation theory with a field and Allen–Feldman sums in our DFT code (101 atoms): 645 s on 16 vCPUs (AMD EPYC)."]}